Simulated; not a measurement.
{"formula": "Te", "space_group": "P3_121", "property": "the gap, split-off energies, and Rashba and valley splittings of an insulator", "method": {"name": "a study of the band edges with spin–orbit coupling, starting from the crystal as relaxed in r²SCAN+rVV10", "program": "dft", "settings": {"functional": "r2SCAN"}, "run_in": "r²SCAN with spin–orbit coupling", "as_run": ["The DFT code calculated the crystal again in r²SCAN with spin–orbit coupling, self-consistently and with no atom moved."], "in_general": "The DFT code finds the band edges self-consistently with spin–orbit coupling, on the ground state's structure. A Rashba or other linear coefficient is half the slope at which the spins' branches part, from where time reversal joins them. In r²SCAN, split-off energies lie typically 5% under the measurements in Carrier and Wei (arXiv:cond-mat/0403409). One giant Rashba splitting matches Sakano's photoemission (arXiv:1205.3005). The gaps are too narrow. The DFT code gives the levels and spins. Our own scripts take their differences and slopes, and take the crystal field out of a split-off energy by Hopfield's model."}, "notes": ["The DFT code calculated the crystal again in r²SCAN with spin–orbit coupling, self-consistently and with no atom moved."], "values": {"band_gap_with_spin–orbit_coupling_in_r²SCAN_in_eV": 0.14, "split-off_energy_of_the_valence_edge_in_r²SCAN_in_eV": null, "spin_splitting_at_the_valence_edge_in_r²SCAN_in_meV": 164, "linear_coefficient_of_the_valence_edge's_spin_splitting_in_r²SCAN_in_eV_Å": null, "share_of_Rashba's_pattern_in_the_valence_edge's_spins_in_r²SCAN_in_%": null, "share_of_the_valence_edge's_spins_on_one_axis_in_r²SCAN_in_%": null, "overall_share_of_the_valence_edge's_spins_on_one_axis_in_r²SCAN_in_%": null, "split-off_energy_of_the_conduction_edge_in_r²SCAN_in_eV": null, "spin_splitting_at_the_conduction_edge_in_r²SCAN_in_meV": 7, "linear_coefficient_of_the_conduction_edge's_spin_splitting_in_r²SCAN_in_eV_Å": null, "share_of_Rashba's_pattern_in_the_conduction_edge's_spins_in_r²SCAN_in_%": null, "share_of_the_conduction_edge's_spins_on_one_axis_in_r²SCAN_in_%": null, "overall_share_of_the_conduction_edge's_spins_on_one_axis_in_r²SCAN_in_%": null, "valley_splitting_of_the_valence_edge_in_r²SCAN_in_meV": 164}, "structure": {"cell": {"a": 4.466, "c": 5.949}, "sites": [["Te", "3a", 0.2649, 0, "1/3"]], "relaxed_in": "r²SCAN+rVV10", "starting_structure": "a measured one from the Crystallography Open Database"}, "notes_on_the_results": {"notes": ["Band gap with the coupling: 0.14 eV, indirect, from a point near k = (0.33, 0.33, 0.48) to a point near k = (0.33, 0.33, 0.49), against 0.32 eV without it. At the conduction edge's k-point the direct gap is only 2.3 meV wider. Here k is in the reciprocal axes of the conventional cell.", "Without the coupling, neither edge is a threefold level that lies clear of the other bands, so no split-off energy is given.", "Spins at the valence edge: the band's two branches lie 164 meV apart, with their spins along [0 0 1]. The edge is a valley away from the k-points at which time reversal makes them meet, so it has no linear coefficient. Of such points the band comes nearest to the edge at L, 380 meV lower, near which its branches part by 2αk, with α of 0.55 eV Å along [2 1 3] and 0.06 across it.", "Spins at the conduction edge: the band's two branches lie 6.9 meV apart. The edge is a valley away from the k-points at which time reversal makes them meet, so it has no linear coefficient. Of such points the band comes nearest to the edge at A, 212 meV higher, near which its branches part by 2αk, with α of 0.77 eV Å along [0 0 1] and 0.28 across it."]}, "run_times": {"this_calculation": ["r²SCAN single point, 2 runs (3 atoms): 4 s (100 k-points) and 4 s (525 k-points) on 4 vCPUs.", "r²SCAN single point with band energies, 4 runs (3 atoms, 288 k-points): from 6 s (bands at 14 k-points) to 12 s (bands at 132 k-points) on 4 vCPUs (Intel Xeon), summing to 36 s.", "r²SCAN+SOC single point with band energies (3 atoms, 144 k-points, with a search for the band edges over many further k-points): 18 s on 4 vCPUs (Intel Xeon).", "Together these used 4.1 vCPU-minutes."]}}